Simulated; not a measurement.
{"formula": "Rb2ErPuTe4", "space_group": "P2/m", "property": "magnetic ground state among collinear orders", "method": {"name": "r²SCAN+rVV10", "program": "Our DFT code, and our DFT code for spin–orbit coupling", "known_error": "On compounds of Ce, Yb and the actinides in our tests, it told rightly whether a magnet has a net moment or is an antiferromagnet in 29 of 41, and gave moments to 30 of 43 that have no magnetic order."}, "notes": ["The moments are spins alone, and a site's is that within a sphere whose radius is about 0.4 of its atom's shortest bond.", "The values with spin–orbit coupling rest on a further run, with no atom moved and the spins started along c. All the others leave it out. A small change in an actinide's spin doesn't show that the coupling matters little.", "Er is calculated as trivalent, with its 4f electrons held in the core, so their moment and levels are left out. Its PAW file is pslibrary's, regenerated with an added f projector that was set by agreement with VASP.", "A partly filled 5f shell has several states in r²SCAN, and a calculation can end in one that is up to 0.1 eV per atom above the lowest, with another gap and another ranking of the magnetic orders.", "The moments on plutonium are the spins alone, without the orbital moment, which opposes the spin and is usually as large or larger. The real moments on plutonium, and their order, may be quite different, or they may vanish. With five 5f electrons plutonium's real moment is about 1 μB at most, and with six it is zero, so a larger spin here doesn't mean a larger real moment.", "With moments on an open 5f shell, the gap in r²SCAN+rVV10 was typically one to two thirds of HSE06's in our tests, both without spin–orbit coupling, which may narrow them."], "caution": "Some of these results are doubtful; see the notes after them.", "values": {"magnetic_order_without_4f_moments": "antiferromagnetic", "kind_of_order_is_decided_in_this_method": true, "net_moment_without_4f_moments_μB_per_formula_unit": 0.0, "site_moments_without_4f_moments_μB": {"Pu": [4.97, -4.97]}, "with_spin_orbit": {"sizes_of_spin_moments_without_4f_moments_μB": {"Pu": 4.77}}, "without_it_on_the_same_k_points": {"sizes_of_spin_moments_without_4f_moments_μB": {"Pu": 4.96}}, "list_of_orders": [{"order": "the ground state's order (spins opposed in all of the Pu–Pu pairs at 4.55 Å, none at 7.82 Å and all at 8.80 Å)", "energy_meV_per_magnetic_atom": -4.8}, {"order": "spins opposed in all of the Pu–Pu pairs at 4.55 Å, all at 7.82 Å and none at 8.80 Å", "energy_meV_per_magnetic_atom": -3.9}, {"order": "spins opposed in all of the Pu–Pu pairs at 4.55 Å, half at 7.82 Å and all at 8.80 Å", "energy_meV_per_magnetic_atom": -3.6}, {"order": "spins opposed in all of the Pu–Pu pairs at 4.55 Å, none at 7.82 Å and half at 8.80 Å", "energy_meV_per_magnetic_atom": -3.6}, {"order": "parallel spins", "energy_meV_per_magnetic_atom": 0}]}, "structure": {"cell": {"a": 7.881, "b": 4.511, "c": 8.791, "beta": 107.22}, "sites": [["Rb", "1a", 0, 0, 0], ["Rb", "1e", 0.5, 0.5, 0], ["Er", "1f", 0, 0.5, 0.5], ["Pu", "1g", 0.5, 0, 0.5], ["Te", "2m", 0.2262, 0, 0.7005], ["Te", "2n", 0.2577, 0.5, 0.2971]], "relaxed_in": "r²SCAN+rVV10", "starting_structure": "a calculated one from the Alexandria database"}, "ground_state": {"method": "r²SCAN+rVV10", "program": "Our DFT code, and our DFT code for spin–orbit coupling", "energy_above_hull_meV_per_atom": 1}, "notes_on_the_results": {"notes": ["The earlier builds can't add it with PAW files that hold 4f electrons in the core. The runs started from the ground state's moments, but not from its filling of the f orbitals, and may have ended in another. The two runs' gaps are 0.76 eV with the coupling and 0.80 eV without it, and the gap that is given adds that change to the ground state's own. The run with the coupling was started afresh, and also from the state without it. They ended up to 0.2 meV per atom apart, and the lowest is given, though there may be lower states. The spins' common axis was held where it started, and another may be lower in energy.", "By their coarse meshes of k-points, the list's energies can be several meV off.", "Spins are opposed in all of the Pu–Pu pairs at 4.51 Å. The spins form alternating (011) layers, 4.0 Å apart.", "This is the lowest state found from 11 collinear starts. The list's distances and energies, per Pu, are from rougher runs with fewer k-points, on the structure relaxed from parallel spins. With the two compared states relaxed and with the full k-points, this state lies 7.8 meV per Pu below parallel spins. The list leaves out further states, from −3.1 up."]}}